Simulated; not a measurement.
{"formula": "Ti6MoBi2", "space_group": "P-62m", "property": "altermagnetism and spin splitting", "method": {"name": "r²SCAN", "program": "dft", "known_error": "Its classing of a given order agreed with a second analysis for all 137 antiferromagnets in our tests, so it is as sure as the calculated order and structure."}, "notes": ["The values leave out spin–orbit coupling."], "caution": "The crystal's structure or ground state is in some doubt; see the notes after the results.", "structure": {"cell": {"a": 7.522, "c": 3.513}, "sites": [["Ti", "3f", 0.3805, 0, 0], ["Ti", "3g", 0.7552, 0, 0.5], ["Mo", "1a", 0, 0, 0], ["Bi", "2d", "1/3", "2/3", 0.5]], "relaxed_in": "r²SCAN", "starting_structure": "a calculated one from the Alexandria database"}, "values": {"is_altermagnet": false, "largest_spin_moment_within_a_sphere_μB": 0.42}, "ground_state": {"method": "r²SCAN", "program": "dft", "energy_above_hull_meV_per_atom": 109, "magnetic_order": "antiferromagnetic"}, "notes_on_the_results": {"notes": ["In the calculated order, spins are parallel out to 3.19 Å, and opposed in all of the Ti2–Ti2 pairs at 3.51 Å and in all at 4.74 Å. An element's sites are numbered as they come in the structure. The real crystal's pattern can be another.", "It isn't an altermagnet, since a translation takes one spin's atoms to the other's, which makes the two spins' bands the same at every k-point. None of the orders that were searched is one.", "The remaining notes are on the crystal's structure and ground state.", "Only some starts reach its moments, and DFT often gives such a metal moments that the real one lacks, so this one's may not be real."]}}